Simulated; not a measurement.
{"material": "amorphous SiO₂/largely crystalline HfO₂ with an oxide layer of 50% Cs and 50% Hg", "family": "dipole layers between amorphous silica and largely crystalline hafnia", "design": {"dopant": "Hg", "codopant": "Cs", "share": 50}, "added_cations_1e14_per_cm2": {"Cs": 3.63, "Hg": 3.63}, "method": "Learned potentials made this structure. NEP89 quenched the two films, and PET-MAD relaxed them, and then, with every mass set to 25 u, melted the middle of the stack at 5000 K, held it at 3200 K for 4.5 ps, cooled it to 1400 K in 9 ps and then to 100 K, and relaxed it. r²SCAN at 500 eV (PAW, Γ point, dipole correction) then relaxed it for up to 12 steps, towards 0.12 eV/Å. Atoms tagged 0 stayed where the potentials put them, and those tagged 2 moved as one body. The undoped stacks' and crystalline oxides' values were calculated beforehand in the DFT code, with the same PAW files. A threshold shift is the vacuum step of a blank, which is the same stack with a layer of HfO₂, less this stack's.", "check_against_measurements": "This method missed its check: for six elements, differences between mean shifts were 0.32 V off, where 0.25 was allowed and predicting no change gives 0.44. That supports a large change's direction, and not its size. The other quantities are unchecked. No measured shift was compared for Cs. No measured shift was compared for Hg.", "limits": "There is no silicon channel, gate metal or fixed charge, and the layer was put at the interface by hand. The potentials have no explicit long-range electrostatics. PET-MAD's energies favour large dipoles more than r²SCAN's do, so it probably exaggerates differences between layers. The slab's free faces can set its gap. The melt's height is fixed by an assumed volume for each oxide, which the added thickness mostly repeats.", "note": "This is one small glass. Its step scatters from glass to glass by 0.6 to 1.2 V, depending on the layer, so only the mean of many is a prediction. A state's shares are as the DFT code divides it among the atoms, and another division would give other shares.", "zero_of_the_shifts": "The blank only adds HfO₂ to HfO₂, which should shift nothing, yet its vacuum step lies 0.26 ± 0.05 V from that of the stack with no layer, for an unknown cause. So the zero of these shifts is unsure by about that much, and those from the blank were mostly more negative than the measured ones.", "threshold_shift_of_all_cells_V": {"mean": -1.656, "standard_error": 0.107, "cells": 99, "mean_from_the_stack_with_no_layer": -1.392}, "r2SCAN": {"vacuum_step_hafnia_less_silica_eV": -0.529, "slab_gap_eV": 2.423, "highest_filled_state_shares": {"O": 0.9, "Si": 0.04, "Hf": 0.0, "Cs": 0.04, "Hg": 0.02}, "lowest_empty_state_shares": {"O": 0.52, "Si": 0.01, "Hf": 0.03, "Cs": 0.01, "Hg": 0.43}, "threshold_shift_V": -0.561, "largest_force_left_eV_per_angstrom": 0.109, "dopants": {"Cs": {"effective_coordination_number": 5.23, "oxygen_bond_angstrom": 3.082, "share_of_its_oxygens_on_Si": 0.61, "share_of_its_oxygens_on_Hf": 0.39}, "Hg": {"effective_coordination_number": 2.29, "oxygen_bond_angstrom": 2.046, "share_of_its_oxygens_on_Si": 0.22, "share_of_its_oxygens_on_Hf": 0.78}}, "Si_O_Si_bridges": 46, "oxygens_on_one_Si": 4, "O_O_bonds": 0}, "structure_from_the_learned_potentials": {"cell_angstrom": [10.5, 10.5, 30.0], "elements": "O O O Si O O Si Si O O O O O O Si O O Si Si O O O Si O O Si Si Si Si O O O Si Si O O O O O O O O O Si O Si O O O O O O Si Si Si O Si O Si O Si O O Si O Si Si O O O O O O O Hf Hf O O O Hf O O O Hf O Hf Hf O O O O Hf O Hf O O Hf O Hf O Hf O O Hf O Hf O O O O O O Hf O O O O Hf Hf Hf O O O O O Hf O Hf O O O Hf Hf Hf O O Hf O Hf O O O O O O O Cs Hg Hg O Cs O O Hg O Hg Cs Cs", "tags": "01010100010011000111100111110000001010000111001100110011100000001111001121211112211112222111111121111222212212222111221122211112121121122122112111111111111111", "positions_angstrom": [[1.491, 1.993, 8.88], [2.166, 4.303, 10.224], [9.067, 2.102, 5.374], [5.211, 8.399, 12.018], [9.126, 8.83, 7.531], [2.56, 6.078, 12.225], [10.117, 4.784, 8.255], [3.852, 3.66, 6.543], [1.049, 8.034, 7.598], [5.106, 8.294, 10.361], [8.272, 7.332, 5.531], [5.706, 0.946, 8.101], [7.27, 2.218, 9.754], [0.29, 10.267, 8.576], [5.2, 6.271, 7.157], [8.322, 10.027, 5.336], [3.523, 3.583, 8.103], [0.503, 0.925, 9.646], [1.987, 4.598, 11.814], [2.775, 3.446, 12.613], [9.011, 9.289, 11.996], [2.605, 4.09, 5.63], [10.39, 8.672, 8.534], [3.614, 0.948, 12.824], [8.86, 6.242, 11.898], [8.416, 2.234, 10.923], [7.654, 10.112, 11.557], [9.56, 4.949, 11.418], [1.323, 4.971, 6.005], [8.034, 4.657, 5.728], [4.728, 7.453, 6.151], [4.507, 6.543, 8.605], [7.152, 0.854, 8.852], [3.943, 8.838, 6.447], [6.318, 9.577, 12.277], [4.949, 4.838, 6.453], [9.976, 4.836, 9.827], [9.481, 3.463, 7.551], [6.614, 1.457, 5.655], [8.233, 0.871, 7.633], [0.058, 4.29, 5.265], [7.448, 10.144, 9.916], [1.004, 8.242, 12.3], [3.928, 7.917, 9.287], [1.112, 4.947, 7.633], [1.286, 8.006, 5.986], [9.764, 1.828, 10.136], [3.702, 2.238, 10.402], [4.82, 10.1, 6.02], [6.773, 6.34, 7.418], [8.568, 3.642, 11.641], [10.221, 8.14, 10.017], [9.26, 3.594, 5.934], [5.319, 1.043, 6.51], [2.71, 3.01, 9.379], [2.588, 7.73, 10.185], [3.876, 2.262, 12.054], [9.29, 6.03, 7.616], [9.034, 8.709, 5.907], [0.013, 8.662, 5.257], [8.076, 6.075, 6.534], [2.578, 8.879, 5.597], [1.52, 6.485, 5.508], [8.101, 0.973, 6.01], [5.771, 7.066, 12.742], [2.458, 7.646, 11.817], [10.484, 9.072, 11.335], [0.752, 10.49, 11.011], [3.565, 8.89, 8.026], [4.25, 2.17, 6.114], [3.64, 8.527, 12.47], [7.996, 1.125, 12.034], [6.864, 5.378, 24.036], [1.233, 3.877, 16.849], [4.152, 5.615, 24.136], [4.555, 9.278, 20.439], [4.622, 8.884, 15.464], [8.823, 0.444, 19.393], [10.102, 4.011, 19.542], [4.268, 1.712, 24.176], [8.176, 0.263, 24.178], [6.316, 2.537, 18.324], [6.504, 6.632, 16.721], [9.378, 9.155, 20.145], [7.951, 3.725, 21.042], [6.933, 7.305, 23.35], [1.37, 3.571, 22.567], [5.23, 7.328, 24.569], [10.45, 3.495, 24.155], [5.886, 0.304, 20.661], [5.243, 8.955, 18.329], [1.673, 3.549, 18.834], [0.719, 10.178, 20.853], [3.611, 8.907, 17.051], [8.309, 1.275, 21.851], [7.862, 3.843, 16.135], [9.526, 9.086, 23.971], [2.359, 6.738, 21.081], [3.933, 5.354, 20.362], [5.048, 5.4, 18.619], [9.33, 2.127, 20.286], [7.992, 8.063, 24.743], [8.279, 6.188, 22.205], [9.142, 5.115, 23.73], [5.659, 1.962, 22.743], [4.939, 2.024, 19.678], [2.682, 2.122, 23.094], [4.862, 5.402, 22.321], [7.8, 8.162, 19.486], [2.298, 5.028, 23.573], [2.946, 0.004, 24.335], [8.451, 9.019, 22.261], [6.354, 3.884, 22.588], [5.148, 3.636, 20.777], [3.298, 9.507, 22.042], [2.334, 3.916, 20.844], [10.225, 6.775, 24.216], [4.141, 8.942, 23.805], [6.282, 7.189, 18.689], [1.657, 0.045, 18.997], [4.599, 3.662, 24.65], [5.46, 0.023, 24.296], [7.987, 3.302, 23.634], [0.653, 1.788, 19.077], [7.671, 5.488, 18.822], [8.95, 5.431, 20.383], [3.48, 2.855, 18.582], [9.353, 1.807, 23.512], [4.903, 4.263, 16.082], [0.174, 0.357, 24.123], [10.241, 7.093, 20.281], [6.485, 4.344, 17.506], [6.796, 0.122, 22.67], [1.497, 7.289, 19.24], [2.285, 7.336, 17.018], [2.845, 7.355, 24.031], [1.655, 0.226, 22.602], [3.445, 0.564, 19.894], [1.262, 6.833, 22.824], [5.766, 8.776, 22.402], [0.209, 1.995, 21.896], [10.494, 5.111, 22.139], [0.804, 8.802, 22.939], [5.013, 7.226, 20.324], [5.336, 3.018, 12.34], [2.849, 8.729, 19.273], [9.659, 6.949, 14.43], [5.896, 7.072, 14.805], [9.797, 3.867, 16.491], [0.433, 4.574, 12.251], [7.226, 0.173, 16.702], [0.3, 8.964, 18.612], [2.434, 10.47, 17.128], [3.354, 5.612, 16.553], [2.367, 5.511, 18.858], [5.188, 3.638, 14.21], [6.265, 5.162, 10.531], [1.526, 1.049, 14.514]]}, "structure_after_r2SCAN": {"cell_angstrom": [10.5, 10.5, 30.0], "elements": "O O O Si O O Si Si O O O O O O Si O O Si Si O O O Si O O Si Si Si Si O O O Si Si O O O O O O O O O Si O Si O O O O O O Si Si Si O Si O Si O Si O O Si O Si Si O O O O O O O Hf Hf O O O Hf O O O Hf O Hf Hf O O O O Hf O Hf O O Hf O Hf O Hf O O Hf O Hf O O O O O O Hf O O O O Hf Hf Hf O O O O O Hf O Hf O O O Hf Hf Hf O O Hf O Hf O O O O O O O Cs Hg Hg O Cs O O Hg O Hg Cs Cs", "tags": "01010100010011000111100111110000001010000111001100110011100000001111001121211112211112222111111121111222212212222111221122211112121121122122112111111111111111", "positions_angstrom": [[1.491, 1.993, 8.88], [2.266, 4.28, 10.206], [9.067, 2.102, 5.374], [5.224, 8.342, 11.978], [9.126, 8.83, 7.531], [2.534, 6.031, 12.248], [10.117, 4.784, 8.255], [3.852, 3.66, 6.543], [1.049, 8.034, 7.598], [5.09, 8.371, 10.316], [8.272, 7.332, 5.531], [5.706, 0.946, 8.101], [7.319, 2.228, 9.72], [0.281, 10.268, 8.575], [5.2, 6.271, 7.157], [8.322, 10.027, 5.336], [3.523, 3.583, 8.103], [0.522, 0.91, 9.66], [2.144, 4.502, 11.808], [3.082, 3.407, 12.519], [9.055, 9.335, 11.966], [2.605, 4.09, 5.63], [10.39, 8.672, 8.534], [4.388, 1.098, 12.735], [9.216, 6.158, 12.106], [8.408, 2.222, 10.937], [7.659, 10.094, 11.548], [9.74, 4.836, 11.492], [1.323, 4.971, 6.005], [8.034, 4.657, 5.728], [4.728, 7.453, 6.151], [4.507, 6.543, 8.605], [7.152, 0.854, 8.852], [3.943, 8.838, 6.447], [6.398, 9.433, 12.287], [4.949, 4.838, 6.453], [10.007, 4.824, 9.841], [9.481, 3.463, 7.551], [6.614, 1.457, 5.655], [8.233, 0.871, 7.633], [0.058, 4.29, 5.265], [7.437, 10.138, 9.908], [1.043, 8.227, 12.301], [3.923, 7.915, 9.282], [1.112, 4.947, 7.633], [1.286, 8.006, 5.986], [9.779, 1.772, 10.2], [3.728, 2.12, 10.291], [4.82, 10.1, 6.02], [6.773, 6.34, 7.418], [8.638, 3.614, 11.672], [10.229, 8.132, 10.015], [9.26, 3.594, 5.934], [5.319, 1.043, 6.51], [2.733, 2.974, 9.356], [2.596, 7.663, 10.181], [4.245, 2.354, 11.83], [9.29, 6.03, 7.616], [9.034, 8.709, 5.907], [0.013, 8.662, 5.257], [8.076, 6.075, 6.534], [2.578, 8.879, 5.597], [1.52, 6.485, 5.508], [8.101, 0.973, 6.01], [5.738, 6.9, 12.466], [2.474, 7.591, 11.811], [10.522, 9.052, 11.339], [0.839, 10.446, 10.991], [3.565, 8.89, 8.026], [4.25, 2.17, 6.114], [3.654, 8.499, 12.444], [7.916, 1.122, 12.03], [7.08, 4.59, 23.578], [1.389, 3.112, 16.39], [4.368, 4.827, 23.678], [4.761, 8.484, 20.007], [4.905, 8.377, 15.057], [9.054, -0.353, 18.917], [10.326, 3.228, 19.088], [4.485, 0.924, 23.717], [8.392, -0.525, 23.72], [6.545, 1.705, 17.944], [6.765, 5.924, 16.266], [9.592, 8.366, 19.702], [8.165, 2.946, 20.587], [7.15, 6.517, 22.892], [1.586, 2.783, 22.109], [5.446, 6.54, 24.111], [10.666, 2.707, 23.697], [6.073, -0.481, 20.215], [5.468, 8.182, 17.898], [1.875, 2.776, 18.365], [0.901, 9.387, 20.399], [3.851, 8.179, 16.607], [8.533, 0.481, 21.388], [8.018, 3.019, 15.693], [9.742, 8.297, 23.513], [2.582, 5.952, 20.622], [4.157, 4.567, 19.915], [5.293, 4.619, 18.187], [9.551, 1.328, 19.818], [8.209, 7.275, 24.284], [8.495, 5.4, 21.747], [9.358, 4.326, 23.272], [5.875, 1.173, 22.284], [5.108, 1.222, 19.253], [2.899, 1.333, 22.636], [5.078, 4.614, 21.863], [8.023, 7.367, 19.047], [2.514, 4.239, 23.115], [3.163, -0.784, 23.877], [8.667, 8.23, 21.803], [6.57, 3.095, 22.13], [5.343, 2.839, 20.324], [3.493, 8.686, 21.592], [2.541, 3.146, 20.371], [10.441, 5.986, 23.758], [4.358, 8.153, 23.347], [6.508, 6.411, 18.248], [1.856, -0.741, 18.562], [4.815, 2.874, 24.192], [5.676, -0.766, 23.838], [8.203, 2.514, 23.176], [0.871, 1.007, 18.616], [7.908, 4.711, 18.371], [9.186, 4.641, 19.948], [3.678, 2.047, 18.107], [9.57, 1.018, 23.054], [5.159, 3.462, 15.757], [0.39, -0.431, 23.665], [10.47, 6.314, 19.844], [6.725, 3.501, 17.153], [7.012, -0.666, 22.212], [1.728, 6.501, 18.811], [2.557, 6.581, 16.48], [3.061, 6.567, 23.573], [1.872, -0.563, 22.144], [3.603, -0.212, 19.52], [1.478, 6.044, 22.366], [5.983, 7.988, 21.944], [0.43, 1.211, 21.436], [10.707, 4.319, 21.675], [1.02, 8.013, 22.48], [5.231, 6.442, 19.876], [5.621, 3.277, 11.805], [3.068, 7.95, 18.81], [10.339, 6.584, 14.759], [6.169, 6.521, 14.427], [9.953, 3.053, 16.043], [0.602, 4.261, 12.222], [7.389, -0.529, 16.221], [0.516, 8.159, 18.142], [2.646, 9.705, 16.706], [3.682, 4.888, 16.124], [2.591, 4.744, 18.364], [5.728, 3.389, 13.82], [6.748, 5.453, 10.292], [2.191, 0.725, 14.3]]}, "run_times": ["melt and quench of 2 cells with the learned potential PET-MAD, 64 runs (158 atoms): 2,548 to 8,130 s each on 4 vCPUs (AMD EPYC, Intel Xeon).", "r²SCAN relaxation, 119 runs (158 atoms): 164 to 1,508 s each on 16 vCPUs (AMD EPYC, Intel Xeon).", "HSE06 single point, 3 runs (158 atoms): 474 to 675 s each on 16 vCPUs (AMD EPYC)."]}